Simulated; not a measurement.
{"formula": "Na2VCl4", "space_group": "Cmmm", "property": "relaxed structure and formation energy", "method": {"name": "r²SCAN+U (U = 1 eV on V)", "program": "dft", "known_error": "On oxides and halides with a U in our tests, it missed measured formation enthalpies by 0.03 eV per atom and volumes by 1% on average. Its competing phases and elements may have used any of our builds. Put on one zero, their energies agreed within 0.13 meV per atom in nine of ten, but about one magnetic run in fifty ended in another state."}, "notes": ["A learned potential took the relaxation's first steps, and DFT finished it. No distortion of lower symmetry was looked for, except any that an order of spins or orbitals brings, so the crystal may be unstable against one.", "The hull is built from a list of measured and predicted phases of these elements, in the same method. Most of those were relaxed by a learned potential and then loosely by DFT, which in a few left the potential's cell as it was.", "The energies of the metals with a U, and of O₂, F₂ and Cl₂, each have a shift that is fitted to measured formation enthalpies.", "A label such as Cl1 counts that element's sites, in the structure's order.", "The formation energy is relative to bcc Na, V's fitted energy and Cl₂'s fitted energy.", "Its gap is called direct or indirect in the zone of the magnetic cell, which is twice as large as the crystal's primitive cell and folds its bands.", "In our tests on five chlorides and bromides, the gap in r²SCAN with a U was up to 1.5 eV too narrow.", "r²SCAN+U can choose the wrong magnetic order, or give one to a crystal that really has none."], "caution": "Some of these results are doubtful; see the notes after them.", "structure": {"cell": {"a": 8.023, "b": 11.089, "c": 3.761}, "sites": [["Na", "4e", 0.25, 0.25, 0], ["V", "2c", 0.5, 0, 0.5], ["Cl", "4g", 0.2873, 0, 0], ["Cl", "4j", 0, 0.2733, 0.5]], "relaxed_in": "r²SCAN+U (U = 1 eV on V)", "before_relaxation": {"source": "a calculated one, made by putting other elements into a structure from the Materials Project or the Crystallography Open Database and relaxing it with the learned potential PET-OMat", "space_group": "Cmmm", "cell": {"a": 8.135, "b": 11.26, "c": 3.8}, "sites": [["Na", "4e", 0.25, 0.25, 0], ["V", "2c", 0.5, 0, 0.5], ["Cl", "4g", 0.2948, 0, 0], ["Cl", "4j", 0, 0.2776, 0.5]]}}, "values": {"formation_energy_eV_per_atom": -1.885, "energy_above_hull_meV_per_atom": 2, "band_gap_eV": 3.39, "gap_is_direct": false, "least_direct_gap_eV": 3.42, "density_g_per_cm3": 2.37, "volume_Å3_per_atom": 23.9, "magnetic_order": "antiferromagnetic", "kind_of_order_is_decided_in_this_method": false, "net_moment_μB_per_formula_unit": 0.0, "dimensions_of_bonding": 3, "is_polar": false, "nearest_neighbours_Å": {"V–Cl": 2.51, "Na–Cl": 2.76}, "neighbours": {"Na": "6 Cl (4 at 2.76 and 2 at 2.79 Å) [NaCl₆ octahedron, angles 80 to 100°]", "V": "6 Cl (2 at 2.51 and 4 at 2.54 Å) [VCl₆ octahedron, angles 84 to 96°]", "Cl1": "2 V at 2.54 Å and 2 Na at 2.79 Å", "Cl2": "1 V at 2.51 Å and 4 Na at 2.76 Å"}, "shortest_distances_of_other_pairs_Å": {"Na–Na": 3.76, "V–V": 3.76, "Na–V": 3.9}, "lowest_mixture_of_other_formulas": [{"formula": "Na6VCl8", "space_group": "Fm-3m", "share_of_atoms": 0.714, "formation_energy_eV_per_atom": -1.996, "structure_is_by_analogy": true}, {"formula": "VCl2", "space_group": "P-3m1", "share_of_atoms": 0.286, "formation_energy_eV_per_atom": -1.615, "structure_is_from": "the Materials Project"}], "energy_above_that_mixture_meV_per_atom": 2}, "notes_on_the_results": {"notes": ["The lowest orders that were compared lie within 1 meV per magnetic atom of each other, so in this method the crystal would order only below about 10 K, if at all, unless other pairs of spins couple more strongly.", "Through its 6 Cl, Na shares edges with 4 Na and 4 V, and corners with 6 Na (Na–Cl–Na 168 to 169°). Through its 6 Cl, V shares edges with 8 Na and 2 V.", "Another structure of this formula, one built by analogy in space group Pbam, lies 11 meV per atom above the crystal.", "The relaxed crystal is itself among the listed phases, one from Alexandria.", "The magnetic order is undecided, since the lowest states are too close to rank with confidence.", "The gap depends on the order: in r²SCAN+U and on the same k-points, another state, with a net moment of 3.0 μB per formula unit, has a gap that is 0.28 eV narrower.", "Occupations of the d shells' natural orbitals, out of 1 for each spin, with U = 1 eV on V: V, majority 0.99 × 3, 0.15 × 2 and minority 0.13, 0.12, 0.03 × 3."]}, "run_times": {"relaxation_and_ground_state": ["r²SCAN+U single point, 14 runs: from 6 s (7 atoms, 54 k-points, spin-polarised) to 59 s (7 atoms, 256 k-points, spin-polarised) on 4 vCPUs, summing to 3.8 min.", "r²SCAN+U single point, 3 runs (spin-polarised): from 5 s (28 atoms, 24 k-points, light settings) to 8 s (14 atoms, 128 k-points) on 16 vCPUs (AMD EPYC), summing to 20 s.", "r²SCAN+U relaxation (7 atoms, 54 k-points, spin-polarised, 5 steps): 12 s on 4 vCPUs (AMD EPYC).", "r²SCAN+U relaxation (14 atoms, 128 k-points, spin-polarised, 4 steps): 26 s on 16 vCPUs (AMD EPYC).", "r²SCAN+U single point with band energies, 3 runs (14 atoms, 128 k-points, spin-polarised): from 9 s (bands at 36 k-points) to 16 s (bands at 11 k-points) on 16 vCPUs, summing to 39 s.", "Together these used 38 vCPU-minutes."]}}